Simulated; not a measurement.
{"formula": "Sm9Ga4", "space_group": "I4/m", "property": "surface energy and work function", "of": {"face": "(0 0 1)", "termination": "Sm9Ga4, with Sm9Ga4 at 2.55 Å beneath it as cut"}, "method": {"name": "r²SCAN on a slab", "program": "our DFT code", "known_error": "In our r²SCAN tests, work functions were 0.2 eV too low on average and up to 0.7 (37 faces of 16 crystals), and five elements' mean surface energies within 21% of measurement; compounds' are untested."}, "notes": ["The surface stress is rough: in our test on one face of a metal, it went from 0.8 to 1.9 N/m with the mesh and the thickness.", "The cut breaks 16.9 Sm–Ga (3.03 to 3.75 Å) and 16.9 Sm–Sm (3.41 to 3.68 Å) bonds per nm², for the two new faces together.", "The slab is bare and stoichiometric. A learned potential (PET-OMat) chose its cut and starting positions, from which r²SCAN relaxed it. A reconstruction may have been missed, and no other thickness was tried.", "The remaining notes are on the crystal's structure and ground state.", "Sm is calculated as trivalent, with its 4f electrons held in the core, so their moment and levels are left out. Its PAW file is pslibrary's, regenerated with an added f projector that was set by agreement with VASP."], "structure": {"cell": {"a": 11.911, "c": 5.097}, "sites": [["Sm", "2a", 0, 0, 0], ["Sm", "8h", 0.093, 0.373, 0], ["Sm", "8h", 0.3158, 0.6127, 0], ["Ga", "8h", 0.1134, 0.7689, 0]], "relaxed_in": "r²SCAN", "starting_structure": "a measured one from the Crystallography Open Database", "slab": {"atoms": 65, "thickness_A": 12.7, "surface_cell": {"a": 11.91, "b": 11.91, "gamma": 90.0}}}, "values": {"surface_energy_J_per_m2": 1.05, "work_function_eV": 3.28, "tensile_surface_stress_averaged_over_directions_N_per_m": 1.2, "outer_atoms_move_out_from_slab_middle_A": {"Sm": {"least": -0.02, "greatest": 0.12}, "Ga": -0.2}}, "ground_state": {"method": "r²SCAN", "program": "our DFT code", "energy_above_hull_meV_per_atom": 2, "magnetic_order_without_4f_moments": "none"}, "run_times": {"this_property": ["The learned potential PET-OMat, first guess at the structure, which DFT may not use (13 atoms): 9 s on 4 vCPUs (AMD EPYC).", "The learned potential PET-OMat, screening and relaxations of candidate slabs, 3 runs (at most 112 atoms): from 54 s (1 face) to 6.2 min (13 faces) on 16 vCPUs (AMD EPYC), summing to 8.3 min.", "Our DFT code, r²SCAN relaxation in a fixed cell, 5 runs (cell with vacuum): from 69 s (65 atoms, 16 k-points, 6 steps) to 4.7 min (52 atoms, 20 k-points, 7 steps) on 16 vCPUs (AMD EPYC), summing to 11 min.", "Our DFT code, r²SCAN single point, 10 runs: from 30 s (13 atoms, 605 k-points) to 5.0 min (52 atoms, 42 k-points, cell with vacuum) on 16 vCPUs (AMD EPYC), summing to 18 min.", "Together these used 10 vCPU-hours.", "These runs were for 5 cuts of its faces together."]}}